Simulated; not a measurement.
{"fragment": "SiOC(CH3)(CHC(CH3)(O))", "formula": "SiC5H7O2", "face": "PtSi(011)", "about": "Part of a network of reactions for the thermal atomic layer deposition of PtSi on itself. The slab was cut from the crystal at rev-vdW-DF2's lattice (a = 5.657, b = 3.626, c = 5.967 Å), and is 8.2 Å thick, with its lowest 50% of atoms held and Si outermost. In rev-vdW-DF2 it had the lowest surface energy of 37 endings of 9 low-index faces that aren't polar, each in its smallest cell, at chemical potentials midway between those of the film's equilibria with its two neighbouring solids. In rev-vdW-DF2's tests of this slab with Cl, CO and an adatom, a finer k-mesh than the energies' moved an energy of adsorption by up to 0.02 eV (1.4%), and more held layers by 0.11 eV (9.7%), where the percentages are of those energies' mean size.", "method": "Plane-wave PAW DFT. rev-vdW-DF2 made the structures and vibrations, from starts that learned potentials proposed, and r²SCAN+rVV10, optB88-vdW and RPBE are single points on those structures. optB88-vdW is close kin to rev-vdW-DF2, so their agreement shows little, and RPBE has no dispersion, so it binds large fragments too weakly. A star marks what is adsorbed. Each fragment is alone in its cell on a clean face, where a film that grows is crowded and rough. Energies are electronic, with no zero-point energy unless they say so. The slab is Pt48Si48, with its lowest 48 atoms held, in a cell of 1.58 nm² by 25 Å, with a dipole correction. Its k-mesh is 2×2 shifted for structures and 2×2 shifted for energies, which are extrapolated from a Gaussian smearing of 0.2 eV. Each energy had a search for lower electronic states. rev-vdW-DF2's also tested for a magnet, and the other methods have spin only where it found one. Free molecules and solids were relaxed in rev-vdW-DF2 too, in cells and meshes of their own, and each method has one cutoff for them and the slab. Atoms count as bonded within 1.22 times the sum of their covalent radii plus 0.1 Å, and hollows of different stacking aren't told apart. Wavenumbers are with the slab held still, so by the reduced mass the stretch of a bond to one of its atoms is too low, by up to about half where that atom is much the lighter.", "search": "The learned potential PET-MAD relaxed 112 starts, which were made by docking it at random sites. It then tried 96 changes to the lowest. Another learned potential relaxed 144 more starts. DFT relaxed 5 of the proposed structures.", "known_errors": ["Against 9 binding energies of H, O and small molecules on Ru, Rh and Ir, derived from measurements, the mean absolute error was 0.33 eV (29% of the mean size) in rev-vdW-DF2, 0.49 (43%) in r²SCAN+rVV10, 0.33 (29%) in optB88-vdW and 0.29 (25%) in RPBE. In rev-vdW-DF2, all of them were too strong. RPBE's error is mostly that of NH₃ and two alkanes, which it binds too weakly or not at all. In rev-vdW-DF2, 7 differences between them of over 0.2 eV (0.61 on average) were 25% off, and 100% had the right sign. So rev-vdW-DF2 missed our pass mark (0.2 eV and 25%, with differences under 50% off and 85% right in sign). Trends between faces are barely tested. No measured case had a halogen, a precursor or a large ligand, or was on Mo or a compound.", "A random 75 early fragments were searched again, about three times as hard and from another seed. In rev-vdW-DF2 that found a state over 0.1 eV lower (3% of a mean formation energy) in 6 of them, by at most 0.8 eV. The larger ones among them had had about 50 to 65 starts on PET-MAD, where later ones have 112."], "first_starts_that_became_something_else_on_PET-MAD": {"cyclo[C(CH3)CHC(CH3)OSiO]*": 13, "cyclo[C(CH3)(CHC(CH3)(O))OSi]*": 2, "acac* + Si*": 2, "SiOC(CH)(CH3)* + CH3CO*": 1}, "formation_energy_eV": {"reaction": "5 CH4(g) + 2 H2O(g) + SiH4(g) → SiOC(CH3)(CHC(CH3)(O))* + 10.5 H2(g)", "rev-vdW-DF2": 3.0, "r²SCAN+rVV10": 3.45, "optB88-vdW": 2.9, "RPBE": 5.33, "range": "2.43 eV, 66% of their mean size (0.55 eV without RPBE)", "signs": "agree"}, "in_rev-vdW-DF2": {"bonded": "O to 1 Si; C to 1 Si; Si to 2 Pt and 1 Si", "bonds_to_the_slab_Å": {"O6–Si(s)": [1.67], "C9–Si(s)": [2.0], "Si15–Pt(s)": [2.4, 2.5], "Si15–Si(s)": [2.57]}, "own_bonds_Å": {"C1–C5": 1.49, "C5–O6": 1.38, "C5–C7": 1.35, "C7–C9": 1.51, "C9–C10": 1.53, "C9–O14": 1.47, "O14–Si15": 1.65}, "bader_charge_e": -0.77, "bader_charges_e": {"C1": 0.04, "C5": 0.49, "O6": -1.37, "C7": -0.04, "C9": -0.1, "C10": 0.03, "O14": -1.3, "Si15": 1.34}, "work_function_eV": {"clean": 5.07, "with_it": 4.68}, "d_band_centre_of_the_bonded_atoms_when_clean_eV": -3.4, "largest_move_of_a_slab_atom_Å": 0.18, "poses_and_their_eV_above_it_on_the_structures_mesh": [["O to 1 Si; C to 1 Si; Si to 2 Pt and 1 Si", 0.0], ["O to 1 Si; C to 1 Si; Si to 2 Pt and 1 Si", 0.03], ["O to 1 Si; C to 1 Si; Si to 2 Pt and 2 Si", 0.04], ["O to 1 Si; C to 1 Si; Si to 2 Pt and 2 Si", 0.13], ["O to 1 Si; C to 1 Si; Si to 2 Pt and 1 Si", 0.13]], "structure_Å": "C1 0.00 0.00 3.08; H2 0.12 0.87 3.73; H3 -0.35 -0.85 3.68; H4 -0.79 0.22 2.34; C5 1.27 -0.35 2.37; O6 1.12 -1.49 1.60; C7 2.41 0.35 2.49; H8 2.32 1.22 3.16; C9 3.77 0.25 1.86; C10 4.77 1.17 2.55; H11 4.43 2.22 2.50; H12 4.87 0.88 3.61; H13 5.75 1.11 2.07; O14 4.35 -1.10 1.97; Si15 4.45 -2.27 0.81; Si(s) 0.99 -1.56 -0.06; Si(s) 3.46 0.88 -0.01; Pt(s) 5.99 -2.17 -1.17; Pt(s) 3.20 -1.42 -1.05; Si(s) 5.67 -4.43 0.11"}, "run_times": ["a search for a fragment's poses with the learned potential PET-MAD (111 atoms): 951 s on 16 vCPUs (AMD EPYC).", "relaxations with a learned potential, and not DFT (111 atoms): 28 s on one shared H100.", "rev-vdW-DF2 relaxation of a slab, 6 runs (96 to 111 atoms): 43 to 528 s each on 16 vCPUs (AMD EPYC, Intel Xeon).", "rev-vdW-DF2 single point on a slab, with a search for lower electronic states, 3 runs (96 to 111 atoms): 25 to 430 s each on 16 vCPUs (AMD EPYC, Intel Xeon).", "r²SCAN+rVV10 single point on a slab, with a search for lower electronic states, 2 runs (96 to 111 atoms): 137 to 463 s each on 16 vCPUs (AMD EPYC, Intel Xeon).", "optB88-vdW single point on a slab, with a search for lower electronic states, 2 runs (96 to 111 atoms): 42 to 50 s each on 16 vCPUs (AMD EPYC).", "RPBE single point on a slab, with a search for lower electronic states, 2 runs (96 to 111 atoms): 25 to 77 s each on 16 vCPUs (AMD EPYC, Intel Xeon).", "rev-vdW-DF2 force constants of an adsorbate by finite differences in the DFT code, 3 runs (111 atoms): 735 to 871 s each on 16 vCPUs (AMD EPYC, Intel Xeon)."]}